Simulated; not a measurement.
{"formula": "CsMnF4·2H2O", "space_group": "C2/c", "property": "spontaneous polarisation and its reversal", "method": {"name": "the symmetry of the structure as r²SCAN+U (U = 1.7 eV on Mn) relaxed it, within 0.03 Å", "program": "dft", "known_error": "A shallow polar well can be lost in this method, as that of SbSI, a real ferroelectric, was in our tests."}, "notes": ["The remaining notes are on the crystal's structure and ground state.", "A measured crystal that otherwise matches it is reported with a distortion to a lower symmetry, which the calculated one lacks.", "In our tests on five chlorides and bromides, the gap in r²SCAN with a U was up to 1.5 eV too narrow. We have tested no fluoride, whose gap may be several eV too narrow.", "r²SCAN+U can choose the wrong magnetic order, or give one to a crystal that really has none."], "caution": "The crystal's structure or ground state is in some doubt; see the notes after the results.", "values": {"spontaneous_polarisation_μC_per_cm2": 0}, "structure": {"cell": {"a": 11.971, "b": 6.576, "c": 9.31, "beta": 122.56}, "sites": [["Cs", "4e", 0, 0.2205, 0.25], ["Mn", "4c", 0.25, 0.25, 0], ["O", "8f", 0.1269, 0.3563, 0.7311], ["H", "8f", 0.0465, 0.2831, 0.6474], ["H", "8f", 0.1698, 0.405, 0.6728], ["F", "8f", 0.0968, 0.1675, 0.9885], ["F", "8f", 0.2326, 0.4899, 0.5644]], "relaxed_in": "r²SCAN+U (U = 1.7 eV on Mn)", "starting_structure": "a measured one from the Crystallography Open Database"}, "ground_state": {"method": "r²SCAN+U", "program": "dft", "energy_above_hull_meV_per_atom": 0, "magnetic_order": "ferromagnetic", "kind_of_order_is_decided_in_this_method": false}, "notes_on_the_results": {"notes": ["The polar starting structure relaxes into one that isn't polar, and so has nothing to reverse.", "The remaining notes are on the crystal's structure and ground state.", "The crystal's relaxation began in space group C2 with 24 atoms in the primitive cell, and ended within 0.03 Å of the higher symmetry of space group C2/c.", "The magnetic order is undecided, since the lowest states are too close to rank with confidence.", "The gap depends on the order: in r²SCAN+U and on the same k-points, another state, with opposed spins and no net moment, has a gap that is 0.08 eV wider."]}}